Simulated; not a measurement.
{"formula": "CrNb4C2S4", "space_group": "P2/m", "property": "altermagnetism and spin splitting", "method": {"name": "r²SCAN", "program": "dft", "known_error": "Its classing of a given order agreed with a second analysis for all 137 antiferromagnets in our tests, so it is as sure as the calculated order and structure."}, "notes": ["The remaining notes are on the crystal's structure and ground state.", "r²SCAN can give a metal moments that are too large, or that the real one lacks, and can choose the wrong order."], "values": {"is_altermagnet": false, "largest_spin_moment_within_a_sphere_μB": 2.97}, "structure": {"cell": {"a": 5.77, "b": 3.336, "c": 8.788, "beta": 102.08}, "sites": [["Cr", "1a", 0, 0, 0], ["Nb", "2m", 0.1188, 0, 0.371], ["Nb", "2n", 0.3688, 0.5, 0.6311], ["C", "1f", 0, 0.5, 0.5], ["C", "1g", 0.5, 0, 0.5], ["S", "2m", 0.2717, 0, 0.826], ["S", "2n", 0.2305, 0.5, 0.171]], "relaxed_in": "r²SCAN", "starting_structure": "a calculated one from the Materials Project"}, "ground_state": {"method": "r²SCAN", "program": "dft", "energy_above_hull_meV_per_atom": 15, "magnetic_order": "antiferromagnetic"}, "notes_on_the_results": {"notes": ["In the calculated order, spins are opposed in all of the Cr–Cr pairs at 3.34 Å. The real crystal's pattern can be another.", "It isn't an altermagnet, since a translation takes one spin's atoms to the other's, which makes the two spins' bands the same at every k-point. None of the orders that were searched is one."]}}